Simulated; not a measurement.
{"formula": "CaInAlS4", "space_group": "Cmcm", "property": "band gap", "method": {"name": "HSE06, without phonons or spin–orbit coupling, but for the values that name the coupling", "program": "dft", "known_error": "In our tests on 150 semiconductors to which it gave 1 to 4 eV, HSE06 missed the measured gap by 0.3 eV on average, and was up to about 1 eV too narrow in ionic ones."}, "structure": {"cell": {"a": 7.555, "b": 11.586, "c": 7.733}, "sites": [["Ca", "4a", 0, 0, 0], ["In", "4c", 0, 0.3543, 0.25], ["Al", "4c", 0, 0.6413, 0.25], ["S", "8f", 0, 0.242, 0.5186], ["S", "8g", 0.2287, 0.5123, 0.25]], "relaxed_in": "r²SCAN", "starting_structure": "a calculated one from the Alexandria database"}, "values": {"band_gap_eV": 2.54, "gap_type": "direct", "valence_top_at": "Γ", "conduction_bottom_at": "Γ", "least_direct_gap_eV": 2.54, "band_gap_with_spin_orbit_eV": 2.54}, "ground_state": {"method": "r²SCAN", "program": "dft", "energy_above_hull_meV_per_atom": 35, "band_gap_eV": 1.92, "magnetic_order": "none"}, "notes_on_the_results": {"notes": ["Spin–orbit coupling doesn't change the gap in r²SCAN on this structure, and so is taken not to change HSE06's."]}, "run_times": {"this_property": ["HSE06 single point with band energies (14 atoms, 36 k-points, bands at 2 k-points): 30 s on 16 vCPUs (AMD EPYC).", "r²SCAN+SOC single point with band energies (14 atoms, 36 k-points, with a search for the band edges over many further k-points): 19 s on 16 vCPUs (AMD EPYC).", "Together these used 13 vCPU-minutes.", "Of these, the runs added for a study of the band edges with spin–orbit coupling (methods run: r²SCAN+SOC) used 5.1 vCPU-minutes.", "A calculation may also rest on runs that weren't added for it."]}}